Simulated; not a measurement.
{"formula": "RaS", "space_group": "Fm-3m", "property": "spin–orbit splittings at the band edges", "method": {"name": "r²SCAN with spin–orbit coupling", "program": "dft", "known_error": "In our tests on 11 semiconductors with no atom heavier than tellurium, r²SCAN's split-off energies were typically 5% under the measured ones (in Carrier and Wei, arXiv:cond-mat/0403409), while its gaps are usually too narrow, and its spin splittings have had only one test against measurement (Sakano et al., arXiv:1205.3005)."}, "notes": ["The bands, and so the gap, were made self-consistent with spin–orbit coupling, with no atom moved.", "The crystal has an inversion, which with time reversal keeps every level twofold, so no band's spins are split.", "The remaining notes are on the crystal's structure and ground state.", "Nearly all the compounds of Ra from which the hull is built are copies of like elements' compounds, so a missing competing phase is likelier than usual.", "The gap in r²SCAN+rVV10 is typically 20 to 30% too narrow, by our tests.", "With spin–orbit coupling a gap in r²SCAN+rVV10 is usually too narrow, so it needn't be nearer the real one than the gap without."], "structure": {"cell": {"a": 6.585}, "sites": [["Ra", "4a", 0, 0, 0], ["S", "4b", 0.5, 0.5, 0.5]], "relaxed_in": "r²SCAN+rVV10", "starting_structure": "a guess, made by putting other elements into another crystal's structure, with its cell estimated from like compounds, by learned potentials and a fit to DFT's volumes"}, "values": {"r²SCAN_gap_without_the_coupling_eV": 2.75, "r²SCAN_gap_with_the_coupling_eV": 2.57, "valence_top_at": "X", "conduction_bottom_at": "X", "valence_split_off_energy_eV": 0.61, "valence_spin_splitting_meV": 0, "valence_spin_splitting_coefficient_α_eV_Å": 0, "conduction_spin_splitting_meV": 0, "conduction_spin_splitting_coefficient_α_eV_Å": 0}, "ground_state": {"method": "r²SCAN+rVV10", "program": "dft", "energy_above_hull_meV_per_atom": 0, "magnetic_order": "none"}, "notes_on_the_results": {"notes": ["Without the coupling, the valence edge at X has three levels within 120 meV. With it, the second pair of levels there lies 40 meV lower than the first, and the third 638 meV lower. That fits one threefold level which the crystal field has split, with a split-off energy of 609 meV, though the levels' orbitals weren't examined.", "Without the coupling, the conduction edge isn't a threefold level that lies clear of the other bands, so it gets no split-off energy."]}, "run_times": {"this_property": ["r²SCAN single point, 2 runs (2 atoms): 2 s (5×5×5 k-mesh) and 3 s (8×8×8 k-mesh) on 4 vCPUs (AMD EPYC).", "r²SCAN single point with band energies, 3 runs (2 atoms, 5×5×5 k-mesh): from 2 s (bands at 13 k-points) to 3 s (bands at 47 k-points) on 4 vCPUs (AMD EPYC), summing to 7 s.", "r²SCAN+SOC single point with band energies (2 atoms, 5×5×5 k-mesh, with a search for the band edges over many further k-points): 12 s on 4 vCPUs (AMD EPYC).", "Together these used 96 vCPU-seconds."]}}